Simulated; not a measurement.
{"formula": "CaScAs", "space_group": "I4/mmm", "property": "magnetic ground state among collinear orders", "method": {"name": "r²SCAN", "program": "dft", "known_error": "On metals with no moment on V to Ni or in an f shell in our tests, it told rightly whether a magnet has a net moment or is an antiferromagnet in 4 of 7, gave moments to 7 of 18 that have no magnetic order, and made weak magnets' moments several times too large. Its competing phases and elements may have used any of our builds. Put on one zero, their energies agreed within 0.13 meV per atom in nine of ten, but about one magnetic run in fifty ended in another state."}, "notes": ["The moments are spins alone, and a site's is that within a sphere whose radius is about 0.4 of its atom's shortest bond.", "The polarisation is averaged over about 0.1 eV.", "r²SCAN can give a metal moments that are too large, or that the real one lacks, and can choose the wrong order."], "caution": "Some of these results are doubtful; see the notes after them.", "values": {"magnetic_order": "ferromagnetic", "kind_of_order_is_decided_in_this_method": false, "net_moment_μB_per_formula_unit": 0.72, "magnetisation_T": 0.12, "site_moments_μB": {"Sc": 0.45}, "spin_polarisation_at_fermi_level_percent": 48, "list_of_orders": [{"order": "parallel spins", "energy_meV_per_magnetic_atom": 0}, {"order": "spins opposed in none of the Sc–Sc pairs at 3.05 Å, none of the bridged Sc–Sc pairs at 4.31 Å and all of the Sc–Sc pairs at 7.69 Å", "energy_meV_per_magnetic_atom": 0.4}, {"order": "spins opposed in 1/4 of the Sc–Sc pairs at 3.05 Å, half of the bridged Sc–Sc pairs at 4.31 Å and all of the Sc–Sc pairs at 7.69 Å", "energy_meV_per_magnetic_atom": 22}]}, "structure": {"cell": {"a": 4.311, "c": 15.37}, "sites": [["Ca", "4e", 0, 0, 0.1751], ["Sc", "4c", 0, 0.5, 0], ["As", "4e", 0, 0, 0.3732]], "relaxed_in": "r²SCAN", "starting_structure": "a calculated one, made by putting other elements into a structure from the Materials Project or the Crystallography Open Database and relaxing it with the learned potential PET-OMat"}, "ground_state": {"method": "r²SCAN", "program": "dft", "energy_above_hull_meV_per_atom": 14}, "notes_on_the_results": {"notes": ["By their coarse meshes of k-points, the list's energies can be several meV off.", "The magnetic order is undecided, since the lowest states are too close to rank with confidence. One of them has opposed spins and no net moment, and the values are for another.", "This is the lowest state found from ten collinear starts. The list's distances and energies, per Sc, are from rougher runs with fewer k-points, on the structure relaxed from parallel spins. With the two compared states relaxed and with the full k-points, the best other state lies within 0.1 meV per Sc of it. The list leaves out further states, from +43 up."]}}